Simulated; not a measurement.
{"formula": "Hf6NiP2", "space_group": "P-62m", "property": "relaxed structure and formation energy", "method": {"name": "r²SCAN", "program": "dft", "known_error": "On compounds other than oxides and halides in our tests, it missed measured formation enthalpies by 0.06 eV per atom and volumes by 1.6% on average. Its competing phases and elements may have used any of our builds. Put on one zero, their energies agreed within 0.13 meV per atom in nine of ten, but about one magnetic run in fifty ended in another state."}, "notes": ["A learned potential took the relaxation's first steps, and DFT finished it. No distortion of lower symmetry was looked for, except any that an order of spins or orbitals brings, so the crystal may be unstable against one.", "The values with spin–orbit coupling rest on a further run, with no atom moved. All the others leave it out.", "The hull is built from a list of measured and predicted phases of these elements, in the same method. Most of those were relaxed by a learned potential and then loosely by DFT, which in a few left the potential's cell as it was.", "In our tests the cohesive energies of 22 transition metals missed by 0.4 eV per atom on average, and a compound carries its elements' errors in proportion.", "The states at the Fermi level are averaged over about 0.1 eV.", "A label such as Hf1 counts that element's sites, in the structure's order.", "The formation energy is relative to hcp Hf, ferromagnetic fcc Ni and black P (measured enthalpies usually start from red P or else from white P, which lies higher).", "Our list of phases has no other structure of this formula, so none was compared."], "values": {"formation_energy_eV_per_atom": -0.821, "energy_above_hull_meV_per_atom": 39, "cohesive_energy_eV_per_atom": 6.33, "band_gap_eV": 0.0, "states_at_fermi_level_per_eV_per_atom": 0.63, "unenhanced_sommerfeld_coefficient_mJ_per_K2_per_mol_of_atoms": 1.49, "density_g_per_cm3": 12.27, "volume_Å3_per_atom": 17.92, "magnetic_order": "none", "formation_energy_with_spin_orbit_eV_per_atom": -0.824, "band_gap_with_spin_orbit_eV": 0.0, "states_at_fermi_level_with_spin_orbit_per_eV_per_atom": 0.64, "dimensions_of_bonding": 3, "is_polar": false, "nearest_neighbours_Å": {"Hf–Ni": 2.54, "Hf–P": 2.77}, "neighbours": {"Hf1": "4 P at 2.81 Å, 1 Ni at 3.00 Å and 12 Hf at 3.01 to 3.80 Å", "Hf2": "2 Ni at 2.54 Å, 2 P at 2.77 Å and 10 Hf at 3.01 to 3.53 Å", "Ni": "9 Hf (6 at 2.54 and 3 at 3.00 Å)", "P": "9 Hf (3 at 2.77 and 6 at 2.81 Å)"}, "shortest_distances_of_other_pairs_Å": {"Ni–Ni": 3.53}, "lowest_mixture_of_other_formulas": [{"formula": "Hf3P", "space_group": "P4_2/n", "share_of_atoms": 0.667, "formation_energy_eV_per_atom": -0.86, "structure_is_from": "the Materials Project"}, {"formula": "Hf2NiP", "space_group": "P2_1/m", "share_of_atoms": 0.222, "formation_energy_eV_per_atom": -1.039, "structure_is_from": "the Materials Project"}, {"formula": "HfNi", "space_group": "Cmcm", "share_of_atoms": 0.111, "formation_energy_eV_per_atom": -0.5, "structure_is_from": "the Materials Project"}], "energy_above_that_mixture_meV_per_atom": 39}, "structure": {"cell": {"a": 7.268, "c": 3.525}, "sites": [["Hf", "3f", 0.4124, 0, 0], ["Hf", "3g", 0.7487, 0, 0.5], ["Ni", "1a", 0, 0, 0], ["P", "2d", "1/3", "2/3", 0.5]], "relaxed_in": "r²SCAN", "before_relaxation": {"source": "a calculated one from the Alexandria database", "space_group": "P-62m", "cell": {"a": 7.306, "c": 3.527}, "sites": [["Hf", "3f", 0.4124, 0, 0], ["Hf", "3g", 0.7477, 0, 0.5], ["Ni", "1a", 0, 0, 0], ["P", "2d", "1/3", "2/3", 0.5]]}}, "notes_on_the_results": {"notes": ["Through its 4 P, Hf1 shares edges with 8 Hf, and corners with 16 Hf (Hf–P–Hf 69 to 141°). Through its 2 P, Hf2 shares edges with 2 Hf, and corners with 12 Hf (Hf–P–Hf 69 to 141°). That count leaves out Ni.", "The relaxed crystal is itself among the listed phases, one built by analogy with a form of Hf₆NiSb₂.", "No lower state came from starting with parallel spins."]}, "run_times": {"relaxation_and_ground_state": ["The learned potential PET-OMat, first guess at the structure, which DFT may not use (9 atoms): 6 s on 4 vCPUs (AMD EPYC).", "r²SCAN single point, 5 runs (9 atoms): from 22 s (250 k-points, light settings) to 53 s (686 k-points) on 4 vCPUs (Intel Xeon), summing to 3.1 min.", "r²SCAN relaxation (9 atoms, 297 k-points, 6 steps): 66 s on 4 vCPUs (Intel Xeon).", "r²SCAN single point with band energies (9 atoms, 396 k-points, bands at 140 k-points): 23 s on 16 vCPUs (Intel Xeon).", "r²SCAN single point with density of states (9 atoms, 128 k-points, 1,024-point k-mesh for the density of states): 40 s on 4 vCPUs (Intel Xeon).", "r²SCAN+SOC single point with density of states (9 atoms, 128 k-points, 1,024-point k-mesh for the density of states): 43 s on 16 vCPUs (Intel Xeon).", "Together these used 37 vCPU-minutes."]}}